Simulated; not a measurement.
{"series": "Defects between the atoms in In2O3, at a charge of +2, as scatterers of heat", "what_changes": "the guest", "about": "These values are gathered from the members' own records, and the series may have further members that aren't given here. A pair of members is compared in the methods that have both. The methods disagree on it if two put it in opposite orders, each by more than any stated margin, and it's otherwise too close to tell if one is within that margin. Signs are counted likewise. A percentage is null where the mean size is within the margin. Agreement between methods doesn't show that they're right.", "quantities": [{"quantity": "the thermal resistivity that 1e20 defects per cm³ add at 300 K, in m K/kW", "methods_and_checks": ["Each value is from VASP's force constants in that method, our T-matrix for one defect, and phono3py's Boltzmann equation, with our own sum over the three lowest branches. HSE06 and PBEsol take part of their force constants from r²SCAN, so the three aren't independent. Scattering by free carriers is left out, and for dopants that give them the measured added resistivity is typically four times r²SCAN's. For other impurities r²SCAN's is typically off by a factor of 1.6, either way. Both missed our pass mark of 1.5. Defects nearly always lower the conductivity, so the tally of signs says little here."], "members": [{"member": "Mg", "r²SCAN": 12.8, "HSE06": 13.8, "PBEsol": 14.0}, {"member": "Fe", "note": "It's rough in every method, for a reason that its own record gives. ", "r²SCAN": 57.6, "HSE06": 57.7, "PBEsol": 51.7}, {"member": "Ni", "r²SCAN": 13.8, "HSE06": 14.4, "PBEsol": 18.4}, {"member": "Zn", "r²SCAN": 41.5, "HSE06": 37.9, "PBEsol": 43.3}], "agreement": {"all methods": {"on_each_member's_sign": {"agree": 4, "disagree": 0}, "on_each_pair's_order": {"agree": 6, "disagree": 0}}, "HSE06 against r²SCAN": {"on_each_member's_sign": {"agree": 4, "disagree": 0}, "on_each_pair's_order": {"agree": 6, "disagree": 0}, "mean_difference": -0.475, "mean_absolute_difference_as_percent_of_the_mean_size": 4.2, "mean_absolute_difference_in_changes_between_members_as_percent_of_their_mean_size": 8.8}, "PBEsol against r²SCAN": {"on_each_member's_sign": {"agree": 4, "disagree": 0}, "on_each_pair's_order": {"agree": 6, "disagree": 0}, "mean_difference": 0.425, "mean_absolute_difference_as_percent_of_the_mean_size": 10.7, "mean_absolute_difference_in_changes_between_members_as_percent_of_their_mean_size": 19.8}}}, {"quantity": "the fall in the conductivity, as a mean over directions, at 300 K with 1e20 defects per cm³, in per cent", "methods_and_checks": ["Each value is from VASP's force constants in that method, our T-matrix for one defect, and phono3py's Boltzmann equation, with our own sum over the three lowest branches. HSE06 and PBEsol take part of their force constants from r²SCAN, so the three aren't independent. Scattering by free carriers is left out, and for dopants that give them the measured added resistivity is typically four times r²SCAN's. For other impurities r²SCAN's is typically off by a factor of 1.6, either way. Both missed our pass mark of 1.5. Defects nearly always lower the conductivity, so the tally of signs says little here."], "members": [{"member": "Mg", "r²SCAN": 14.2, "HSE06": 14.5, "PBEsol": 14.6}, {"member": "Fe", "note": "It's rough in every method, for a reason that its own record gives. ", "r²SCAN": 42.6, "HSE06": 41.5, "PBEsol": 38.7}, {"member": "Ni", "r²SCAN": 15.1, "HSE06": 15.1, "PBEsol": 18.3}, {"member": "Zn", "r²SCAN": 34.8, "HSE06": 31.8, "PBEsol": 34.6}], "agreement": {"margin": 1.0, "all methods": {"on_each_member's_sign": {"agree": 4, "disagree": 0}, "on_each_pair's_order": {"agree": 5, "disagree": 0, "too_close_to_tell": 1}}, "HSE06 against r²SCAN": {"on_each_member's_sign": {"agree": 4, "disagree": 0}, "on_each_pair's_order": {"agree": 5, "disagree": 0, "too_close_to_tell": 1}, "mean_difference": -0.95, "mean_absolute_difference_as_percent_of_the_mean_size": 4.1, "mean_absolute_difference_in_changes_between_members_as_percent_of_their_mean_size": 10.5}, "PBEsol against r²SCAN": {"on_each_member's_sign": {"agree": 4, "disagree": 0}, "on_each_pair's_order": {"agree": 5, "disagree": 0, "too_close_to_tell": 1}, "mean_difference": -0.125, "mean_absolute_difference_as_percent_of_the_mean_size": 7.2, "mean_absolute_difference_in_changes_between_members_as_percent_of_their_mean_size": 20.9}}}]}